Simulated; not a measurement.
{"formula": "Cs4AgAuP2", "space_group": "C2/m", "property": "band gap", "method": {"name": "HSE06, without phonons or spin–orbit coupling, but for the values that name the coupling", "program": "dft", "known_error": "In our tests on 80 compounds of Cu or Ag, HSE06 missed the measured gap by 0.35 eV on average, and was usually too narrow."}, "notes": ["The change that spin–orbit coupling makes to the gap is from HSE06 made self-consistent with it.", "Coordinates of k are in the reciprocal axes of the conventional cell."], "values": {"band_gap_eV": 1.41, "gap_type": "indirect", "valence_top_at": "Γ", "conduction_bottom_at": "zone-boundary point k = (0.5, 0.5, 0)", "least_direct_gap_eV": 1.45, "least_direct_gap_at": "Γ", "band_gap_with_spin_orbit_eV": 1.39, "least_direct_gap_with_spin_orbit_eV": 1.42}, "structure": {"cell": {"a": 7.816, "b": 10.862, "c": 6.333, "beta": 90.23}, "sites": [["Cs", "8j", 0.146, 0.3287, 0.7488], ["Ag", "2a", 0, 0, 0], ["Au", "2c", 0, 0, 0.5], ["P", "4i", 0.2346, 0, 0.747]], "relaxed_in": "r²SCAN+rVV10", "starting_structure": "a calculated one from the Open Quantum Materials Database"}, "ground_state": {"method": "r²SCAN+rVV10", "program": "dft", "energy_above_hull_meV_per_atom": 0, "band_gap_eV": 0.98, "band_gap_with_spin_orbit_eV": 0.95, "magnetic_order": "none"}, "run_times": {"this_property": ["HSE06 single point with band energies, 2 runs (8 atoms, bands at 1 k-point): 11 s (3×3×3 k-mesh) and 46 s (64 k-points) on 16 vCPUs (Intel Xeon).", "HSE06+SOC single point with band energies (8 atoms, 3×3×3 k-mesh, bands at 1 k-point): 34 s on 16 vCPUs (AMD EPYC).", "Together these used 24 vCPU-minutes."]}}